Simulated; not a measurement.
{"title": "A matched pair for the selective deposition of Mo: MoCl₅, with no inhibitor, on Mo(110) and on HfO₂", "precursor": "MoCl₅ [molybdenum pentachloride]", "co-reactant": "H₂ [hydrogen]", "series": ["Selective deposition: each precursor, with no inhibitor, on two surfaces. The first is bare Mo(110), and the second is amorphous HfO₂ with 6.7 OH per nm²", "Selective deposition: MoCl₅ [molybdenum pentachloride], with no inhibitor, on two surfaces. The first is bare Mo(110), and the second is each member in turn"], "method": "Plane-wave PAW DFT, on periodic slabs. Learned potentials quenched any glass and proposed the poses and paths, and r²SCAN+rVV10 refined the lowest, so it gives the structures, bond lengths and charges. The other functionals' energies are single points on those structures, with hybrids only where the slab has a gap. A lower pose or path may exist, and only a few sorts of first reaction were searched.", "known_errors": "Such calculations failed our test of whether they predict a measured selectivity. A kinetic rule, which we fixed beforehand, turned their energies into a call of growth on one surface, on the other, or with no selectivity. It was right for 22 of 50 published cases (44%), where always saying “no selectivity” is right for 25. Of the 25 selective cases it got 6 and had 3 backwards, and it called 9 of the other 25 selective. Where all the functionals agreed it was right for 19 of 38. On 24 further cases it got 11, as does that same guess. This tests the slabs, the energies and that rule together, and says nothing of any one energy's accuracy. The simpler comparisons of rates that are given here weren't tested themselves, and neither they nor the methods' agreement should be read as a forecast of whether or where a film grows. Each surface is one small, ideal patch, which is taken to stay as it is. A rate is that of the most reactive site that was found, however scarce, so a face with few such sites can seem as reactive as one with many. Steps, grain boundaries, dirt, later reactions, the precursor's decomposition in the gas and the growth of nuclei are left out, so a ratio of first steps' rates isn't a film's selectivity. This method's transition states missed our check against measurements: r²SCAN+rVV10 put 18 of 19, mostly of small molecules on silicon and metals, lower against the gas than experiments do, and was off by 0.38 eV on average (76% of their mean size, or 3.7 decades in a rate at 250 °C), and rev-vdW-DF2 by 0.30 eV (59%). A second check judged r²SCAN+rVV10's mean errors by pass marks that we fixed beforehand. Its measurements are mostly of small molecules, and its desorptions mostly of weakly bound ones, near 200 K. The 55 free-energy barriers to desorption from metals were 22% off, mostly too high, which passes, but is no better than guessing one value for all (rev-vdW-DF2 was 30% off, mostly too low, and misses). Without Au and Ag r²SCAN+rVV10's error is 32%, which would miss. The 31 on bare oxides and graphite were 18% off, which passes (rev-vdW-DF2 was 29% off, and misses). The 20 prefactors of desorption were 1.5 decades off, mostly too high, which only just passes, but is no better than guessing one value for all. The 16 free-energy barriers to a first reaction on metals were 26% off, mostly too low, which misses (rev-vdW-DF2 was 26% off, mostly too low, and misses). The 14 free-energy barriers to a layer's decomposition on metals were 51% off, mostly too high, which misses, and is no better than guessing one value for all (rev-vdW-DF2 was 50% off, and misses). The worst was four times too high, in a perfect layer that left its fragments no free site, and 3 more layers gave no value. The 10 chances that a precursor reacts at a collision were 4.2 decades off, too high in 8, which misses, and is no better than guessing one value for all (rev-vdW-DF2 was 4.0 decades off, too high in 8, and misses). About half of those references are our estimates from the dose that saturates a face, whereas the calculation is for its best site. The 12 chances that H₂ or CH₄ reacts at a collision with a metal were 1.6 decades off, too high in 12, which passes (rev-vdW-DF2 was 1.0 decades off, too high in 10, and passes). The 43 full layers' densities were 27% off, which misses. On metals the outcome was right for 42 of 43 molecules that react on heating, and 18 of 27 that leave whole, which misses. Another 5 of its slowest cases hadn't ended. No rate was checked for a precursor of Mo, Ru or Hf, on a native oxide, or for any precursor on a layer.", "definitions": "Energies are electronic ones, in eV, with no zero-point term. A binding energy, a top and a reaction energy count from the surface and the molecule apart, and are negative where they lie lower. A reaction's top is its highest saddle, or what stands in for one, and its products may lie higher still. Its barrier is that top above the whole molecule's bound state, as it's given. No barrier was searched between that state and the gas or a path's start, so the desorption barrier is taken as the binding's size. A reaction's values are those of the site where its path was followed, and its product may lie lower at another. A table of the fastest reaction's rates takes each method's own fastest at each temperature. A star marks what is bound to the surface, and ·H a molecule or ligand that has taken up a hydrogen.", "rates": {"about": "Rates are by transition-state theory, from each named method's energies on r²SCAN+rVV10's structures, with a value for each temperature. The spread is the range of the methods' logarithms. rev-vdW-DF2 and optB88-vdW are close kin, so their agreement shows little. Gases are ideal, with their translation, rigid rotation, symmetry number and spin. Calculated vibrations are r²SCAN+rVV10's harmonic ones, of the whole molecule and of the surface's light atoms that it engages. A small imaginary one counts as real, and any under 50 cm⁻¹ is raised to that. Estimated vibrations come from a rule of ours, which turns a gas's rigid motions into soft vibrations and is fitted to calculated ones, so their prefactors are only typical ones. On 919 calculated states, most of them outside that fit, it misses the free energy's thermal part by 12% on average (about 13-fold in a rate at 280 °C), and by far more with bulky ligands, so it's shifted to match a like calculated state where there is one. Every site is taken to cover 0.2 nm², to match the calculated one, to ignore its neighbours and to trap each molecule that strikes it while it's empty. Desorption follows from that by detailed balance. “At once” marks a constant over kT/h, about 10¹³ s⁻¹, where this theory fails and no spread is given. A reaction's rate is how fast an unreacted site is converted for good, if that were its only reaction. A product can fall back until its by-product leaves, or until a further step uses it up, which is assumed to take a second. Only the time that a site spends unreacted is counted, so a rate can exceed that step's. A reaction with no barrier, whose product lies below the bound molecule, is taken straight from the gas, with no wait as that molecule, so its rate is an upper limit. An H atom that splits off an arriving molecule on a metal is assumed not to return. The rate includes the wait for a molecule, so it can't exceed the collisions, and methods that all reach that limit may still differ on the barrier. Tunnelling, other conformers and a weakly bound molecule's free gliding are left out, so the spread isn't the whole error. These are single steps on an ideal face, and not rates of growth.", "celsius": [250, 400, 550], "pressures_Pa": {"precursor": 10, "co-reactant": 100}}, "surfaces": {"Mo(110)": {"is": "bare Mo(110)", "work_function_eV": {"r²SCAN+rVV10": 4.74}}, "HfO₂": {"is": "amorphous HfO₂ with 6.7 OH per nm²", "note": "This is one patch of 1.2 nm² of one glass, whose sites differ from each other and from other patches'.", "slab's_band_edges_from_the_vacuum_eV": {"r²SCAN+rVV10": {"highest_filled": -5.69, "lowest_empty": -1.4}, "HSE06-D3(BJ)": {"highest_filled": -6.39, "lowest_empty": -1.07}}}}, "precursor_on_the_clean_surfaces": {"Mo(110)": {"cell": "1.12 nm², 64 atoms before the gas, 3×3 k-points and 510 eV", "doubts": ["Some of these results are doubtful; see the notes after them."], "whole_molecule": {"held_by": "4 bonds between its Mo and the face's Mo and 8 bonds between its Cl and the face's Mo", "shortest_distances_Å": {"its Mo to the face's Mo": 2.58, "its Cl to the face's Mo": 2.41}, "its_most_stretched_bond": "Mo–Cl, by 16%", "bader_charge_of_the_bound_molecule_e": -1.8, "binding_energy_eV": {"r²SCAN+rVV10": -6.78, "rev-vdW-DF2": -6.31, "optB88-vdW": -6.23, "spread": "0.55 eV (8%)"}, "vibrations": "calculated", "desorption": {"log10_prefactor_per_second_at_400_C": 17.4, "log10_rate_constant_per_second": {"r²SCAN+rVV10": [-46.6, -32.3, -23.3], "rev-vdW-DF2": [-42.0, -28.8, -20.4], "optB88-vdW": [-41.3, -28.2, -19.9], "spread": [5.3, 4.1, 3.4]}}}, "fastest_reaction_by_r²SCAN+rVV10_at_400_C": {"equation": "MoCl₅ → MoCl₄* + Cl*", "doubts": ["Some of these results are doubtful; see the notes after them."], "sort": "scission of its Mo–Cl bond", "bader_charge_of_the_gas's_atoms_at_its_end_e": -2.19, "reaction_energy_eV": {"r²SCAN+rVV10": -7.56, "rev-vdW-DF2": -6.98, "optB88-vdW": -6.85, "spread": "0.71 eV (9%)"}, "vibrations": "calculated", "notes_on_the_results": {"doubts": ["No barrier was found on the path to its product, so its rate is an upper limit."]}}, "log10_rate_of_the_fastest_reaction_per_site_per_second": {"r²SCAN+rVV10": [4.1, 4.1, 4.0], "rev-vdW-DF2": [4.1, 4.1, 4.0], "optB88-vdW": [4.1, 4.1, 4.0], "spread": [0.0, 0.0, 0.0]}, "notes_on_the_results": {"doubts": ["The search for poses also met a reacted state (MoCl₅ → MoCl₃* + Cl* + Cl*) at about -7.7 eV in r²SCAN+rVV10, below the bound molecule and every product on the surface that is given. No path to it is given, so the molecule may be held more firmly than these values and rates suggest."]}}, "HfO₂": {"cell": "1.19 nm², 105 atoms before the gas, 1×1 k-points and 540 eV", "doubts": ["Some of these results are doubtful; see the notes after them."], "whole_molecule": {"held_by": "1 bond between its Mo and the face's O, 2 bonds between its Cl and the face's Hf and 2 hydrogen bonds between its Cl and the face's H", "shortest_distances_Å": {"its Mo to the face's O": 1.77, "its Cl to the face's Hf": 2.7, "its Cl to the face's H": 2.26}, "its_most_stretched_bond": "Mo–Cl, by 14%", "bader_charge_of_the_bound_molecule_e": -0.58, "binding_energy_eV": {"r²SCAN+rVV10": -2.93, "rev-vdW-DF2": -2.46, "optB88-vdW": -2.71, "HSE06-D3(BJ)": -3.1, "ωB97M-V": -3.12, "spread": "0.66 eV (23%)"}, "vibrations": "calculated", "desorption": {"log10_prefactor_per_second_at_400_C": 17.8, "log10_rate_constant_per_second": {"r²SCAN+rVV10": [-9.3, -3.2, 0.6], "rev-vdW-DF2": [-4.7, 0.4, 3.5], "optB88-vdW": [-7.1, -1.5, 2.0], "HSE06-D3(BJ)": [-10.8, -4.4, -0.4], "ωB97M-V": [-11.0, -4.6, -0.5], "spread": [6.3, 5.0, 4.0]}}}, "fastest_reaction_by_r²SCAN+rVV10_at_400_C": {"equation": "O–H* + MoCl₅ → O–MoCl₄* + HCl", "doubts": ["Some of these results are doubtful; see the notes after them."], "sort": "exchange of its Cl with the face's O–H", "lengths_at_its_top_Å": {"O–H, parting": 2.71, "H–Cl, forming": 1.29, "Mo–O, forming": 1.71}, "barrier_eV": {"r²SCAN+rVV10": 0.99, "rev-vdW-DF2": 0.82, "optB88-vdW": 0.83, "HSE06-D3(BJ)": 0.74, "ωB97M-V": 0.88, "spread": "0.25 eV (25%)"}, "top_eV": {"r²SCAN+rVV10": -1.94, "rev-vdW-DF2": -1.63, "optB88-vdW": -1.88, "HSE06-D3(BJ)": -2.36, "ωB97M-V": -2.24, "spread": "0.73 eV (38%)"}, "reaction_energy_with_the_by_product_in_the_gas_eV": {"r²SCAN+rVV10": -1.57, "rev-vdW-DF2": -1.34, "optB88-vdW": -1.49, "HSE06-D3(BJ)": -1.96, "ωB97M-V": -1.87, "spread": "0.62 eV (39%)"}, "the_same_with_the_product_settled_to_a_lower_form_which_the_rates_do_not_use_eV": {"r²SCAN+rVV10": -2.19, "rev-vdW-DF2": -1.84, "optB88-vdW": -2.0, "HSE06-D3(BJ)": -2.39, "ωB97M-V": -2.46, "spread": "0.62 eV (28%)"}, "desorption_barrier_of_the_by_product_eV": {"r²SCAN+rVV10": 0.6, "rev-vdW-DF2": 0.53, "optB88-vdW": 0.63, "HSE06-D3(BJ)": 0.62, "ωB97M-V": 0.54, "spread": "0.10 eV (17%)"}, "vibrations": "calculated and estimated", "notes_on_the_results": {"doubts": ["Its saddle is very loose, or another motion's."]}}, "log10_rate_of_the_fastest_reaction_per_site_per_second": {"r²SCAN+rVV10": [4.1, 4.0, 4.0], "rev-vdW-DF2": [4.1, 4.1, 4.0], "optB88-vdW": [4.1, 4.1, 4.0], "HSE06-D3(BJ)": [4.1, 4.1, 4.0], "ωB97M-V": [4.1, 4.1, 4.0], "spread": [0.0, 0.1, 0.0]}, "other_reactions": [{"r²SCAN+rVV10": {"top_eV": -2.58, "reaction_energy_eV": -3.57}}], "notes_on_the_results": {"doubts": ["The face has rearranged under the bound molecule, in that 1 of its Hf–O and 1 of its O–H bonds parted. The binding includes that, and no barrier to it was searched for.", "D3's coefficients for Mo switch near these structures, by a step of about 0.10 eV for each such atom, so HSE06-D3(BJ)'s values are less sure."]}}}, "co_reactant_on_the_clean_surface": {"Mo(110)": {"cell": "1.12 nm², 64 atoms before the gas, 3×3 k-points and 510 eV", "whole_molecule": {"held_by": "2 bonds between its H and the face's Mo", "shortest_distances_Å": {"its H to the face's Mo": 1.88}, "its_most_stretched_bond": "H–H, by 17%", "bader_charge_of_the_bound_molecule_e": -0.17, "binding_energy_eV": {"r²SCAN+rVV10": -0.5, "rev-vdW-DF2": -0.4, "optB88-vdW": -0.35, "spread": "0.15 eV (30%)"}, "vibrations": "calculated", "desorption": {"log10_prefactor_per_second_at_400_C": 14.4, "log10_rate_constant_per_second": {"r²SCAN+rVV10": [10.2, 11.2, 11.7], "rev-vdW-DF2": [11.1, 11.9, 12.3], "optB88-vdW": [11.6, 12.3, 12.6], "spread": [1.4, 1.1, 0.9]}}}, "fastest_reaction_by_r²SCAN+rVV10_at_400_C": {"equation": "H₂ → H* + H*", "doubts": ["Some of these results are doubtful; see the notes after them."], "sort": "scission of its H–H bond", "lengths_at_its_top_Å": {"H–H, parting": 1.06}, "bader_charge_of_the_gas's_atoms_at_its_end_e": -0.98, "barrier_eV": {"r²SCAN+rVV10": 0.05, "rev-vdW-DF2": 0.07, "optB88-vdW": 0.08, "spread": "0.03 eV"}, "top_eV": {"r²SCAN+rVV10": -0.45, "rev-vdW-DF2": -0.34, "optB88-vdW": -0.27, "spread": "0.18 eV (40%)"}, "reaction_energy_eV": {"r²SCAN+rVV10": -1.62, "rev-vdW-DF2": -1.41, "optB88-vdW": -1.33, "spread": "0.29 eV (18%)"}, "vibrations": "calculated", "log10_prefactor_per_second_at_400_C": 13.0, "notes_on_the_results": {"doubts": ["By r²SCAN+rVV10 at 400 °C its H could return within a second, so its rate holds only if that H is carried off."]}}, "log10_rate_of_the_fastest_reaction_per_site_per_second": {"r²SCAN+rVV10": [6.2, 6.2, 6.1], "rev-vdW-DF2": [6.2, 6.1, 6.0], "optB88-vdW": [6.2, 6.0, 5.9], "spread": [0.0, 0.2, 0.2]}}}, "co_reactant_on_what_the_precursor_leaves_at_250_C": {"HfO₂": {"the_fragment": "It's the product of MoCl₅ → MoCl₄* + Cl*. The fragment is taken as given. By r²SCAN+rVV10 at 250 °C and 10 Pa it forms at 10^4.1 s⁻¹ for each site, and falls back at 10^2.6 s⁻¹. An atom that is called the face's may be the fragment's.", "cell": "1.19 nm², 111 atoms before the gas, 1×1 k-points and 540 eV", "whole_molecule": {"held_by": "no bond or hydrogen bond, going by distances", "shortest_distances_Å": {"its H to the face's Mo": 2.95}, "bader_charge_of_the_bound_molecule_e": 0.0, "binding_energy_eV": {"r²SCAN+rVV10": -0.06, "rev-vdW-DF2": -0.03, "optB88-vdW": -0.04, "HSE06-D3(BJ)": -0.06, "ωB97M-V": -0.07, "spread": "0.04 eV"}, "vibrations": "calculated", "desorption": {"log10_rate_constant_per_second": {"r²SCAN+rVV10": ["at once", "at once", 13.2], "rev-vdW-DF2": ["at once", "at once", "at once"], "optB88-vdW": ["at once", "at once", "at once"], "HSE06-D3(BJ)": ["at once", "at once", 13.1], "ωB97M-V": ["at once", "at once", 13.1]}}}, "fastest_reaction_by_r²SCAN+rVV10_at_400_C": {"equation": "MoCl₄* + H₂ → MoHCl₃* + HCl", "sort": "transfer of its hydrogen to the fragment's Cl", "lengths_at_its_top_Å": {"H–H, parting": 0.94, "H–Cl, forming": 1.6, "Mo–H, forming": 1.86}, "barrier_eV": {"r²SCAN+rVV10": 1.12, "rev-vdW-DF2": 1.11, "optB88-vdW": 1.15, "HSE06-D3(BJ)": 1.18, "ωB97M-V": 1.33, "spread": "0.22 eV (20%)"}, "top_eV": {"r²SCAN+rVV10": 1.06, "rev-vdW-DF2": 1.08, "optB88-vdW": 1.1, "HSE06-D3(BJ)": 1.12, "ωB97M-V": 1.27, "spread": "0.21 eV (20%)"}, "reaction_energy_with_the_by_product_in_the_gas_eV": {"r²SCAN+rVV10": 1.4, "rev-vdW-DF2": 1.31, "optB88-vdW": 1.42, "HSE06-D3(BJ)": 1.29, "ωB97M-V": 1.25, "spread": "0.17 eV (12%)"}, "the_same_with_the_product_settled_to_a_lower_form_which_the_rates_do_not_use_eV": {"r²SCAN+rVV10": 1.19, "rev-vdW-DF2": 1.14, "optB88-vdW": 1.22, "HSE06-D3(BJ)": 1.04, "ωB97M-V": 0.98, "spread": "0.24 eV (20%)"}, "desorption_barrier_of_the_by_product_eV": {"r²SCAN+rVV10": 0.49, "rev-vdW-DF2": 0.42, "optB88-vdW": 0.5, "HSE06-D3(BJ)": 0.47, "ωB97M-V": 0.35, "spread": "0.15 eV (31%)"}, "vibrations": "calculated", "log10_prefactor_per_second_at_400_C": 10.5}, "log10_rate_of_the_fastest_reaction_per_site_per_second": {"r²SCAN+rVV10": [-7.3, -4.7, -3.1], "rev-vdW-DF2": [-7.1, -4.7, -3.1], "optB88-vdW": [-7.5, -4.9, -3.3], "HSE06-D3(BJ)": [-7.4, -5.0, -3.4], "ωB97M-V": [-8.9, -6.1, -4.3], "spread": [1.8, 1.4, 1.2]}}}, "comparison": {"about": "These are calculated steps on ideal slabs, and no forecast of whether or where a film grows, even where the methods agree. A rule that we built on such steps called 22 of 50 published cases of selective deposition rightly (44%), where always saying “no selectivity” gets 25. What follows comes from the same states as the rates above. The precursor's uptake is how often an empty site gains it for at least a second. Where the bound molecule stays that long, every collision is assumed to count, less any that a calculated saddle before that state turns back. Otherwise it's the collisions times the chance of its likeliest reaction that leaves its central atom there. It has a range where a product can fall back or carry that atom off, or where the whole molecule, if it ignored its neighbours, would fill most sites but leaves within a second, as the further step that uses that state up takes a second or no time. Where r²SCAN+rVV10 has a by-product leave within that second, its calculated exit is the further step, and gives no range.", "log10_of_the_precursor's_uptake_on_Mo(110)_over_that_on_HfO₂": {"r²SCAN+rVV10": [0.0, 0.0, 0.0], "rev-vdW-DF2": [0.0, 0.0, 0.0], "optB88-vdW": [0.0, 0.0, 0.0], "spread": [0.0, 0.0, 0.0]}, "at_400_C": "By r²SCAN+rVV10, on Mo(110) the precursor binds by 6.8 eV and stays, and is assumed to be taken up at every collision, which is an upper limit, as any barrier on its way in is left out. On HfO₂ the precursor binds by 2.9 eV and stays, and is assumed to be taken up at every collision, which is an upper limit, as any barrier on its way in is left out. On HfO₂ the face has to rearrange to reach its bound state. Its calculated uptake is within tenfold on the two by all 3 methods. It's over 1 s⁻¹ on both by all 3 methods."}, "run_times": {"about": "Measured hours of all the calculations that this pair draws on, most of which other records share. A card is a GPU.", "programs": ["dft", "dft", "PET-MAD-S 1.6.0", "simple-dftd3 1.7"], "r²SCAN+rVV10": {"core_hours": 507.11}, "rev-vdW-DF2": {"core_hours": 16.14}, "optB88-vdW": {"core_hours": 17.78}, "HSE06-D3(BJ)": {"core_hours": 0.08, "card_hours": 0.09}, "ωB97M-V": {"core_hours": 0.22, "card_hours": 0.22}, "searches, and other runs": {"core_hours": 77.26, "card_hours": 0.08}}}